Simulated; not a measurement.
{"formula": "Sr3CaH4Br4", "space_group": "P4mm", "property": "Bader charges", "method": {"name": "r²SCAN+rVV10, with Bader's analysis of the density", "program": "our DFT code", "known_error": "In our tests on over 100 crystals, our DFT code's and VASP's mean charges of an element differed by 0.01 e in the median, and by about 0.3 e at most, in perchlorates, where our DFT code's match a calculation with all the electrons."}, "notes": ["A Bader charge is not an oxidation state: in a salt it's usually smaller, and in an alloy it also counts how the atoms share the space.", "Our own script averages the atoms' charges, and gives any maximum of the density on a bond between two like atoms of a non-metal or metalloid to those atoms.", "The remaining notes are on the crystal's structure and ground state.", "The gap in r²SCAN+rVV10 is typically 20 to 30% too narrow, by our tests."], "caution": "The crystal's structure or ground state is in some doubt; see the notes after the results.", "values": {"mean_charges_e": {"Sr": 1.54, "Ca": 1.56, "H": -0.74, "Br": -0.81}, "mean_basin_volumes_Å3": {"Sr": 18.2, "Ca": 14.1, "H": 11.4, "Br": 33.4}}, "structure": {"cell": {"a": 4.137, "c": 14.478}, "sites": [["Sr", "1a", 0, 0, 0], ["Sr", "1a", 0, 0, 0.4887], ["Sr", "1b", 0.5, 0.5, 0.6799], ["Ca", "1b", 0.5, 0.5, 0.179], ["H", "2c", 0.5, 0, 0.0942], ["H", "2c", 0.5, 0, 0.5845], ["Br", "1a", 0, 0, 0.2567], ["Br", "1a", 0, 0, 0.7628], ["Br", "1b", 0.5, 0.5, 0.4066], ["Br", "1b", 0.5, 0.5, 0.9172]], "relaxed_in": "r²SCAN+rVV10", "starting_structure": "a calculated one, made by putting other elements into a structure from the Materials Project or the Crystallography Open Database and relaxing it with the learned potential PET-OMat"}, "ground_state": {"method": "r²SCAN+rVV10", "program": "our DFT code", "energy_above_hull_meV_per_atom": 11, "magnetic_order": "none"}, "notes_on_the_results": {"notes": ["The remaining notes are on the crystal's structure and ground state.", "The crystal's strongest bonds, judged by their lengths, formed layers before its relaxation, and now form a three-dimensional network."]}, "run_times": {"this_property": ["Our DFT code, r²SCAN+rVV10 single point with Bader charges (12 atoms, 243 k-points): 26 s on 4 vCPUs (Intel Xeon)."]}}